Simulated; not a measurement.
{"material": "amorphous In₅₆Sn₂₇Ga₁₇ oxide", "family": "amorphous oxide semiconductors", "design": {"base": "In", "second": "Sn", "second_percent": 27, "third": "Ga", "third_percent": 17, "fourth": null, "fourth_percent": 0}, "nominal_atomic_percent": {"Ga": 6.45, "In": 21.25, "O": 62.05, "Sn": 10.25}, "method": "The learned potential PET-MAD-S 1.6 cooled 6 melts of about 101 atoms (starting temperature 3400 to 3900 K) at 75 to 86 K/ps, with its pressure corrected to DFT's, to 45% of their starting temperature, and then to 300 K in a few ps. r²SCAN+rVV10 then relaxed each glass's atoms and volume at 0 K. Springs kept the hot anions from pairing. So fast a quench leaves more disorder than a real glass has, and the composition may really crystallise or unmix. VASP then calculated the cells in r²SCAN+rVV10 at one k-point, without spin. A cell counts as relaxed if no force is over 0.15 eV/Å. A learned potential proposes how the ions follow a strain or a field, and directions in which it slides are pinned. That can leave one cell's modulus a fifth too high. The moduli are Voigt's averages, an upper bound. Neighbours are counted within 1.32 times the cation's usual distance to its three nearest anions, and their means are over the cations. The mean bond length averages each kind of bond's median. The formation energy is from the elements' crystals and molecules, whose runs had their own cutoff and k-meshes, with no correction. The electrons' responses are plain r²SCAN's. ε∞ is from our DFT code, by perturbation theory on a 3×3×3 mesh, with the cells as VASP had relaxed them. The ions' part of κ is VASP's, with Born charges from a finite field at one k-point. The spectrum is VASP's, of independent electrons on a 3×3×3 mesh, with the empty bands raised by HSE06's shift. Tauc's line is fitted where α is 30,000 to 200,000 per cm, and no gap is given where it ends well below the cells' lowest transitions. The index is at 633 nm, from our DFT code's ε∞, with that spectrum's dispersion.", "check_against_measurements": {"summary": "Against measurements on dense films and bulk glasses of oxides and oxynitrides, this method's mean error, and its root-mean-square error in a change, were: density 1% low and 5% (45 cases); Young's modulus 18% low and 21% (29 cases); index 1% high and 3% (34 cases); dielectric constant κ 3% low and 37% (76 cases); Tauc gap 13% low and 23% (31 cases, and 1 with no value). Over amorphous materials of all sorts, they were 1% high and 2% for 50 bond lengths, and 1% high and 13% for 53 coordination numbers. No formation energy or thermal conductivity was compared. Those cases had ε∞ from VASP's finite field at one k-point, so the index and κ with our DFT code's ε∞ haven't been compared with measurements.", "properties": {"density": {"bar": "met", "least_change_taken_as_resolved": "12%"}, "Young's modulus": {"bar": "missed, with an error in a change of 21% (23% among films), against a bar of 11% and 64% for predicting no change", "least_change_taken_as_resolved": "26%"}, "refractive index": {"bar": "missed, with an error in a change of 4.1% among films, against a bar of 3.5% and 19% for predicting no change", "least_change_taken_as_resolved": "7%"}, "dielectric constant κ": {"bar": "missed, with an error in a change of 37% (45% among films), against a bar of 15% and 90% for predicting no change", "least_change_taken_as_resolved": "57%"}, "mean bond length": {"bar": "missed, with an error in a change of 2.7% among films, against a bar of 2% and 22% for predicting no change", "least_change_taken_as_resolved": "4%"}, "mean coordination number": {"bar": "missed, with an error in a change of 13% (15% among films), against a bar of 10% and 69% for predicting no change", "least_change_taken_as_resolved": "17%"}}}, "density_g_per_cm3": {"mean": 6.646, "standard_error": 0.05, "cells": 6}, "youngs_modulus_gpa": {"mean": 122.057, "standard_error": 3.895, "cells": 6}, "refractive_index": {"mean": 2.146, "standard_error": 0.009, "cells": 4}, "static_dielectric_constant": {"mean": 15.619, "standard_error": 0.622, "cells": 4}, "mean_coordination": {"mean": 5.643, "standard_error": 0.048, "cells": 6}, "mean_bond_length_angstrom": {"mean": 2.101, "standard_error": 0.004, "cells": 6}, "formation_energy_ev_per_atom": {"mean": -1.818, "standard_error": 0.006, "cells": 6}, "reuss_lower_bound_on_youngs_modulus_gpa": 114.678, "neighbours": {"Ga": {"O": {"number": 4.615, "median_distance_angstrom": 1.899}}, "In": {"O": {"number": 5.845, "median_distance_angstrom": 2.167}}, "O": {"Ga": {"number": 0.479, "median_distance_angstrom": 1.899}, "In": {"number": 2.005, "median_distance_angstrom": 2.167}, "Sn": {"number": 0.968, "median_distance_angstrom": 2.066}}, "Sn": {"O": {"number": 5.871, "median_distance_angstrom": 2.066}}}, "notes_on_the_results": {"remarks": ["HSE06's highest filled and lowest empty levels at Γ, which may be a defect's, lie 2.30, 2.19, 2.26, 2.46 eV apart in the cells. It puts the six levels on each side of the gap 1.09 eV further apart, on average, than r²SCAN does.", "No Tauc gap is given, since the fitted line ends below the cells' lowest transitions.", "The cells' own indices are 2.123, 2.150, 2.167, 2.144, and those cells' mean density is 6.613 g/cm³."]}, "run_times": ["r²SCAN response to a field in our DFT code, 4 runs (100 to 103 atoms): 29 to 30 s each on one H100."]}